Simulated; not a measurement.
{"step": "CH3C(CH2)(CH3)NH2* + O* → CH3C(CH)(CH3)NH2* + OH*", "face": "Mo(110)", "about": "Part of a network of reactions for the thermal atomic layer deposition of Mo on itself. The slab was cut from the crystal at rev-vdW-DF2's lattice (a = 3.149 Å), and is 6.7 Å thick, with its lowest 50% of atoms held. In rev-vdW-DF2's tests of this slab with Cl, CO and an adatom, a finer k-mesh than the energies' moved an energy of adsorption by up to 0.03 eV (1.5%), a wider cell (where the site was the same) by 0.02 eV (0.8%), and more held layers by 0.02 eV (0.9%), where the percentages are of those energies' mean size. ", "method": "Plane-wave PAW DFT in our DFT code. rev-vdW-DF2 made the structures and vibrations, from starts that learned potentials proposed, and r²SCAN+rVV10, optB88-vdW and RPBE are single points on those structures. optB88-vdW is close kin to rev-vdW-DF2, so their agreement shows little, and RPBE has no dispersion, so it binds large fragments too weakly. A star marks what is adsorbed. Each fragment is alone in its cell on a clean face, where a film that grows is crowded and rough. Energies are electronic, with no zero-point energy unless they say so. The slab is Mo64, with its lowest 32 atoms held, in a cell of 1.12 nm² by 25 Å, with a dipole correction. Its k-mesh is 2×2 shifted for structures and 3×3 for energies, which are extrapolated from a Gaussian smearing of 0.2 eV. Each energy had a search for lower electronic states. rev-vdW-DF2's also tested for a magnet, and the other methods have spin only where it found one. Wavenumbers are with the slab held still, so by the reduced mass the stretch of a bond to one of its atoms is too low, by up to about half where that atom is much the lighter. Reactants and products are each at their lowest found, and apart, from runs that aren't among those timed here. Atoms count as bonded within 1.22 times the sum of their covalent radii plus 0.1 Å, and hollows of different stacking aren't told apart.", "search": "The learned potential PET-MAD began 18 scans and 40 guesses with the bonds half made, and refined the lowest, which it also tried at 24 other places. Another learned potential climbed from 32 copies of the lowest tops. DFT tried 3 of the lowest paths, and a lower one may exist. Moves between sites and conformers are taken to be faster than the step. One calculator jumped between all these structures, which is the likely cause of any warning on its trajectory's energy.", "known_errors": ["Against 15 barriers of small molecules on Ru, Rh, Ir and NiAl, derived from measurements (three are those of functionals that match molecular beams, one of them RPBE), the mean absolute error was 0.41 eV (46% of the mean size) in rev-vdW-DF2, 0.50 (55%) in r²SCAN+rVV10, 0.35 (39%) in optB88-vdW and 0.16 (18%) in RPBE. On average rev-vdW-DF2 put the 7 from the gas 0.56 eV (77%) too low, the 5 splittings on the surface 0.29 eV (31%) too low and the 3 recombinations 0.28 eV (22%) too high. In rev-vdW-DF2, 29 differences between them of over 0.2 eV (0.87 on average) were 58% off, and 86% had the right sign. So rev-vdW-DF2 missed our pass mark (0.2 eV and 25%, with differences under 50% off and 85% right in sign). RPBE met it. Trends between faces are barely tested. No measured case had a halogen, a precursor or a large ligand, or was on Mo or a silicide.", "A random 162 steps were searched again on PET-MAD alone, about three times as hard and from another seed. In rev-vdW-DF2 its top was over 0.1 eV lower (about 14% of a typical barrier) in 24, and that much higher in 11. Only 10 of the lower ones were converged saddles that lead to the products, and those were at most 0.5 eV lower.", "As a test of the program alone, VASP made r²SCAN+rVV10 single points on the same structures for 1099 steps of smaller fragments without spin. Its barriers differed from our DFT code's by a mean 0.004 eV (0.6% of their mean size), and by at most 0.03."], "outcome": "The top is a saddle that was converged on DFT's forces, with a negative curvature along its mode. DFT relaxations from its two sides gave the structures before and after it. Those could stop at 0.05 eV/Å, so either may be a shelf and no true minimum.", "top_above_the_reactants_eV": {"rev-vdW-DF2": 1.36, "r²SCAN+rVV10": 1.39, "optB88-vdW": 1.46, "RPBE": 1.49, "range": "0.13 eV, 9% of their mean size (0.10 eV without RPBE)"}, "reaction_energy_eV": {"rev-vdW-DF2": 0.48, "r²SCAN+rVV10": 0.46, "optB88-vdW": 0.54, "RPBE": 0.62, "range": "0.16 eV, 30% of their mean size (0.08 eV without RPBE)", "signs": "agree"}, "rates": {"about": "By transition-state theory, at kT/h over the highest in free energy of the top and the two sides, with no tunnelling, diffusion or count of equivalent paths. Where two fragments meet, a constant is per site, and is to be multiplied by both coverages. The adsorbate's atoms vibrate harmonically on a rigid slab, with imaginary modes and those under 50 cm⁻¹ raised to that, which understates the entropy of what is loosely bound.", "°C": [200, 300, 400], "forward": {"rev-vdW-DF2_zero_point_change_to_the_top_eV": -0.15, "rev-vdW-DF2_prefactor_over_the_top_at_300_°C_per_s": "6.7e+12", "log10_rate_constant_per_s": {"rev-vdW-DF2": [-0.1, 2.2, 3.8], "r²SCAN+rVV10": [-0.5, 1.9, 3.6], "optB88-vdW": [-1.2, 1.3, 3.0], "RPBE": [-1.5, 1.1, 2.9], "range": [1.4, 1.1, 0.9], "range_without_RPBE": [1.1, 0.9, 0.8]}}, "backward": {"rev-vdW-DF2_zero_point_change_to_the_top_eV": -0.12, "rev-vdW-DF2_prefactor_over_the_top_at_300_°C_per_s": "5.9e+12", "log10_rate_constant_per_s": {"rev-vdW-DF2": [4.7, 6.1, 7.1], "r²SCAN+rVV10": [4.1, 5.6, 6.7], "optB88-vdW": [4.2, 5.7, 6.7], "RPBE": [4.8, 6.2, 7.2], "range": [0.7, 0.6, 0.5], "range_without_RPBE": [0.6, 0.5, 0.4]}}}, "in_rev-vdW-DF2": {"apart": {"CH3C(CH2)(CH3)NH2*": "C to 2 Mo; H to 1 Mo; N to 1 Mo", "O*": "O to 3 Mo", "CH3C(CH)(CH3)NH2*": "C to 3 Mo; H to 1 Mo; N to 1 Mo", "OH*": "O to 3 Mo"}, "along_the_path": {"before": {"eV_against_the_top_on_the_structures_mesh": -1.06, "parting_C1–H2_Å": 1.11, "forming_H2–O16_Å": 2.13, "bonded": "C to 3 Mo; H to 1 Mo; N to 1 Mo; O to 3 Mo"}, "top": {"eV_against_the_top_on_the_structures_mesh": 0.0, "parting_C1–H2_Å": 1.56, "forming_H2–O16_Å": 1.19, "bonded": "C to 3 Mo; H to 1 Mo (×2); N to 1 Mo; O to 3 Mo"}, "after": {"eV_against_the_top_on_the_structures_mesh": -0.51, "parting_C1–H2_Å": 3.4, "forming_H2–O16_Å": 0.97, "bonded": "C to 3 Mo; H to 1 Mo; N to 1 Mo; O to 3 Mo"}}, "at_the_top": {"bonds_to_the_slab_Å": {"C1–Mo(s)": [2.19, 2.33, 2.37], "H2–Mo(s)": [2.01], "H3–Mo(s)": [1.96], "N13–Mo(s)": [2.26], "O16–Mo(s)": [2.1, 2.1, 2.28]}, "own_bonds_Å": {"C1–H3": 1.17, "C1–C4": 1.55, "C4–C5": 1.53, "C4–C9": 1.53, "C4–N13": 1.51, "H2–O16": 1.19}, "bader_charge_e": -1.43, "bader_charges_e": {"C1": -0.73, "C4": 0.33, "C5": 0.01, "C9": 0.01, "N13": -1.04, "O16": -1.13}, "work_function_eV": {"clean": 4.84, "with_it": 3.85}, "d_band_centre_of_the_bonded_atoms_when_clean_eV": -0.21, "largest_move_of_a_slab_atom_Å": 0.21, "wavenumbers_cm-1": "1311i 41 73 112 202 224 257 269 301 322 374 378 392 446 487 506 541 546 683 771 870 913 937 961 982 1029 1113 1141 1166 1246 1345 1365 1386 1422 1430 1438 1447 1463 1552 2251 2916 2924 2986 2992 3009 3015 3312 3399", "structure_Å": "C1 0.00 0.00 1.66; H2 -1.54 0.14 1.82; H3 -0.25 -1.12 1.90; C4 0.78 0.46 2.93; C5 0.07 1.60 3.64; H6 -0.92 1.27 3.99; H7 0.66 1.94 4.51; H8 -0.09 2.45 2.96; C9 1.04 -0.71 3.88; H10 0.08 -1.11 4.25; H11 1.57 -1.53 3.36; H12 1.64 -0.38 4.74; N13 2.10 0.96 2.40; H14 2.87 0.32 2.62; H15 2.35 1.89 2.76; O16 -2.65 0.00 1.39; Mo(s) -0.05 -1.65 0.02; Mo(s) -1.10 1.03 0.07; Mo(s) 1.58 0.98 0.20; Mo(s) -2.88 -1.61 0.06; Mo(s) -3.88 1.03 0.05"}}, "run_times": ["a search for a fragment's poses with the learned potential PET-MAD (79 atoms): 460 s on 16 vCPUs (AMD EPYC).", "a search for a step's saddles with the learned potential PET-MAD (80 atoms): 1,974 s on 16 vCPUs (AMD EPYC).", "rev-vdW-DF2 search for a saddle and its ends in our DFT code, with the learned potential PET-MAD choosing the steps (80 atoms): 1,145 s on 16 vCPUs (AMD EPYC).", "rev-vdW-DF2 relaxation of a slab in our DFT code (64 atoms): 29 s on 16 vCPUs (AMD EPYC).", "rev-vdW-DF2 single point on a slab in our DFT code, with a search for lower electronic states, 3 runs (64 to 80 atoms): 20 to 453 s each on 16 vCPUs (AMD EPYC).", "r²SCAN+rVV10 single point on a slab in our DFT code, with a search for lower electronic states, 2 runs (64 to 80 atoms): 166 to 255 s each on 16 vCPUs (AMD EPYC).", "optB88-vdW single point on a slab in our DFT code, with a search for lower electronic states, 2 runs (64 to 80 atoms): 41 to 82 s each on 16 vCPUs (AMD EPYC).", "RPBE single point on a slab in our DFT code, with a search for lower electronic states, 2 runs (64 to 80 atoms): 45 to 71 s each on 16 vCPUs (AMD EPYC).", "searches for saddles and their ends with a learned potential, and not DFT (80 atoms): 9 s on one shared H100.", "rev-vdW-DF2 force constants of an adsorbate by finite differences in our DFT code, 3 runs (80 atoms): 693 to 743 s each on 16 vCPUs (AMD EPYC)."]}